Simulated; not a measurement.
{"formula": "ZrMo2O8", "space_group": "C2/c", "property": "Raman spectrum", "method": {"name": "harmonic modes at Γ, from force constants, Born charges and Raman tensors by perturbation theory in r²SCAN, with Placzek's formula for a powder's areas at 532 nm and 300 K, off resonance", "program": "The DFT code, with our own scripts for the modes, their symmetries and their areas", "known_error": "In our tests on 40 insulators, half of 110 measured Raman lines were met within 1.4%, and nine in ten within 7%; the line of largest area was the one that is measured strongest in 8 of 10 crystals (whose spectra we took from memory), and no efficiency was set against a measured one."}, "notes": ["Strongest means of largest area. Widths aren't calculated, and a narrow line may stand taller.", "Only a few kinds of bond are examined in naming a mode's motion, so it may also stretch others.", "The remaining notes are on the crystal's structure and ground state.", "In a wide-gap oxide of Ti, V, Nb, Ta, Mo or W, the gap in r²SCAN is typically 0 to 15% below the measured edge of absorption, by our tests."], "caution": "Some of these results are doubtful; see the notes after them.", "values": {"lines_allowed_by_symmetry": 33, "strongest_line_cm-1": 1004, "strongest_line_percent_of_area": 18, "strongest_line_efficiency_1e-9_per_cm_per_sr": 430, "total_efficiency_1e-9_per_cm_per_sr": 2400, "lines": [{"frequency_cm-1": 66, "symmetry": "Ag", "area_percent_of_strongest": 6, "kinetic_energy_and_motion": "Mo 51%, O 49%"}, {"frequency_cm-1": 110, "symmetry": "Bg", "area_percent_of_strongest": 2, "kinetic_energy_and_motion": "Mo 50%, O 42%"}, {"frequency_cm-1": 122, "symmetry": "Bg", "area_percent_of_strongest": 5, "kinetic_energy_and_motion": "Mo 55%, O 45%"}, {"frequency_cm-1": 135, "symmetry": "Ag", "area_percent_of_strongest": 11, "kinetic_energy_and_motion": "Zr 51%, O 39%"}, {"frequency_cm-1": 161, "symmetry": "Ag", "area_percent_of_strongest": 22, "kinetic_energy_and_motion": "O 65%, Mo 34%"}, {"frequency_cm-1": 162, "symmetry": "Bg", "area_percent_of_strongest": 1, "kinetic_energy_and_motion": "O 55%, Zr 28%, Mo 16%"}, {"frequency_cm-1": 165, "symmetry": "Bg", "area_percent_of_strongest": 7, "kinetic_energy_and_motion": "O 50%, Zr 35%, Mo 15%"}, {"frequency_cm-1": 179, "symmetry": "Bg", "area_percent_of_strongest": 13, "kinetic_energy_and_motion": "Zr 51%, O 36%"}, {"frequency_cm-1": 193, "symmetry": "Ag", "area_percent_of_strongest": 38, "kinetic_energy_and_motion": "O 45%, Zr 28%, Mo 26%"}, {"frequency_cm-1": 220, "symmetry": "Ag", "area_percent_of_strongest": 5, "kinetic_energy_and_motion": "O 75%, Mo 23%"}, {"frequency_cm-1": 229, "symmetry": "Bg", "area_percent_of_strongest": 15, "kinetic_energy_and_motion": "O 78%, Zr 15%"}, {"frequency_cm-1": 242, "symmetry": "Ag", "area_percent_of_strongest": 14, "kinetic_energy_and_motion": "O 73%, Mo 26%"}, {"frequency_cm-1": 259, "symmetry": "Ag", "area_percent_of_strongest": 18, "kinetic_energy_and_motion": "O 77%, Mo 21%"}, {"frequency_cm-1": 279, "symmetry": "Bg", "area_percent_of_strongest": 5, "kinetic_energy_and_motion": "O 49%, Zr 36%, Mo 15%"}, {"frequency_cm-1": 301, "symmetry": "Bg", "area_percent_of_strongest": 2, "kinetic_energy_and_motion": "O 80%, Mo 18%"}, {"frequency_cm-1": 326, "symmetry": "Ag", "area_percent_of_strongest": 10, "kinetic_energy_and_motion": "Mo 50%, O 41%"}, {"frequency_cm-1": 333, "symmetry": "Bg", "area_percent_of_strongest": 3, "kinetic_energy_and_motion": "O 69%, Mo 22%"}, {"frequency_cm-1": 345, "symmetry": "Bg", "area_percent_of_strongest": 6, "kinetic_energy_and_motion": "O 64%, Mo 28%"}, {"frequency_cm-1": 361, "symmetry": "Ag", "area_percent_of_strongest": 2, "kinetic_energy_and_motion": "O 86%"}, {"frequency_cm-1": 377, "symmetry": "Bg", "area_percent_of_strongest": 25, "kinetic_energy_and_motion": "O 94%"}, {"frequency_cm-1": 397, "symmetry": "Ag", "area_percent_of_strongest": 23, "kinetic_energy_and_motion": "O 96%"}, {"frequency_cm-1": 430, "symmetry": "Ag", "area_percent_of_strongest": 9, "kinetic_energy_and_motion": "O 89%"}, {"frequency_cm-1": 438, "symmetry": "Bg", "area_percent_of_strongest": 11, "kinetic_energy_and_motion": "O 83%"}, {"frequency_cm-1": 575, "symmetry": "Ag", "area_percent_of_strongest": 9, "kinetic_energy_and_motion": "O 99%"}, {"frequency_cm-1": 590, "symmetry": "Bg", "area_percent_of_strongest": 8, "kinetic_energy_and_motion": "O 98%"}, {"frequency_cm-1": 698, "symmetry": "Bg", "area_percent_of_strongest": 5, "kinetic_energy_and_motion": "O 94%; stretches Mo–O"}, {"frequency_cm-1": 707, "symmetry": "Ag", "area_percent_of_strongest": 39, "kinetic_energy_and_motion": "O 97%; stretches Mo–O"}, {"frequency_cm-1": 724, "symmetry": "Ag", "area_percent_of_strongest": 23, "kinetic_energy_and_motion": "O 88%; stretches Mo–O"}, {"frequency_cm-1": 738, "symmetry": "Bg", "area_percent_of_strongest": 12, "kinetic_energy_and_motion": "O 88%; stretches Mo–O"}, {"frequency_cm-1": 827, "symmetry": "Bg", "area_percent_of_strongest": 38, "kinetic_energy_and_motion": "O 88%; stretches Mo–O"}, {"frequency_cm-1": 880, "symmetry": "Ag", "area_percent_of_strongest": 65, "kinetic_energy_and_motion": "O 93%; stretches Mo–O"}, {"frequency_cm-1": 1004, "symmetry": "Ag", "area_percent_of_strongest": 100, "kinetic_energy_and_motion": "O 88%; stretches Mo–O"}, {"frequency_cm-1": 1026, "symmetry": "Bg", "area_percent_of_strongest": 3, "kinetic_energy_and_motion": "O 86%; stretches Mo–O"}], "optical_modes_by_where_symmetry_allows_them": {"Raman": "16Ag + 17Bg", "infrared": "15Au + 15Bu"}, "mean_electronic_permittivity": 4.55}, "structure": {"cell": {"a": 11.479, "b": 7.92, "c": 7.48, "beta": 122.27}, "sites": [["Zr", "4e", 0, 0.0198, 0.25], ["Mo", "8f", 0.2171, 0.2782, 0.7584], ["O", "8f", 0.0938, 0.1135, 0.5805], ["O", "8f", 0.1323, 0.4619, 0.6656], ["O", "8f", 0.1465, 0.2035, 0.2871], ["O", "8f", 0.1537, 0.1645, 0.9384]], "relaxed_in": "r²SCAN", "starting_structure": "a measured one from the Crystallography Open Database"}, "ground_state": {"method": "r²SCAN", "program": "dft", "energy_above_hull_meV_per_atom": 0, "magnetic_order": "none"}, "notes_on_the_results": {"notes": ["The line at 880 cm⁻¹ is 65% as strong as the strongest, so the calculation's error could make them change places.", "In the vibration at 1004 cm⁻¹, with the largest move of an atom taken as 0.1 Å, the first-order changes of length include 0.00 to +0.12 Å for Mo–O (1.68 to 1.99 Å long, and changing most at 1.68).", "For the three strongest lines, the sites with at least 15% of the kinetic energy are: O2 (85%) in the Ag line at 1004 cm⁻¹; O3 (57%) and O1 (23%) in the Ag line at 880 cm⁻¹; O4 (63%) and O1 (33%) in the Ag line at 707 cm⁻¹. An element's sites are numbered in the structure's order.", "A separate calculation of its harmonic spectrum, by frozen waves, found no imaginary mode at its own wavevectors."]}, "run_times": {"this_property": ["r²SCAN DFPT Γ-point phonons, permittivity and Born charges with their ground state (22 atoms, 36 k-points, further k-points of its own for the field's response): 46 s on 16 vCPUs (AMD EPYC).", "r²SCAN DFPT Raman tensors and χ⁽²⁾ with their ground state (22 atoms, 3×3×3 k-mesh, further k-points of its own for the field's response): 68 s on 16 vCPUs (AMD EPYC).", "Together these used 30 vCPU-minutes."]}}